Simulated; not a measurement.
{"formula": "V3(P2O7)2", "space_group": "P2_1/c", "property": "Bader charges", "method": {"name": "r²SCAN+U (U = 1 eV on V), with Bader's analysis of the density", "program": "our DFT code", "known_error": "In our tests on over 100 crystals, our DFT code's and VASP's mean charges of an element differed by 0.01 e in the median, and by about 0.3 e at most, in perchlorates, where our DFT code's match a calculation with all the electrons."}, "notes": ["Sites are numbered by element in the order of the structure's list, and are given only where an element's atoms differ by 0.05 e or more.", "A Bader charge is not an oxidation state: in a salt it's usually smaller, and in an alloy it also counts how the atoms share the space.", "Our own script averages the atoms' charges, and gives any maximum of the density on a bond between two like atoms of a non-metal or metalloid to those atoms.", "Electrons between the atoms, as in an electride, count as an atom's unless the density has a maximum there.", "The remaining notes are on the crystal's structure and ground state.", "r²SCAN+U can choose the wrong magnetic order, or give one to a crystal that really has none."], "caution": "The crystal's structure or ground state is in some doubt; see the notes after the results.", "values": {"mean_charges_e": {"V": 1.91, "P": 3.89, "O": -1.52}, "charges_of_unlike_sites_e": {"V1": 1.8, "V2": 1.97, "O1": -1.51, "O2": -1.51, "O3": -1.51, "O4": -1.52, "O5": -1.61, "O6": -1.48, "O7": -1.5}, "mean_basin_volumes_Å3": {"V": 8.8, "P": 2.8, "O": 14.6}}, "structure": {"cell": {"a": 7.228, "b": 7.833, "c": 9.396, "beta": 110.88}, "sites": [["V", "2a", 0, 0, 0], ["V", "4e", 0.1888, 0.1289, 0.5279], ["P", "4e", 0.1203, 0.7119, 0.8049], ["P", "4e", 0.402, 0.0521, 0.2949], ["O", "4e", -0.0025, 0.7143, 0.6334], ["O", "4e", 0.0382, 0.5807, 0.8915], ["O", "4e", 0.1475, 0.6187, 0.3809], ["O", "4e", 0.2695, 0.1219, 0.1383], ["O", "4e", 0.3243, 0.6384, 0.8067], ["O", "4e", 0.3706, 0.1574, 0.4196], ["O", "4e", 0.3833, 0.5231, 0.1823]], "relaxed_in": "r²SCAN+U (U = 1 eV on V)", "starting_structure": "a calculated one from the Materials Project"}, "ground_state": {"method": "r²SCAN+U", "program": "our DFT code", "energy_above_hull_meV_per_atom": 27, "magnetic_order": "antiferromagnetic", "kind_of_order_is_decided_in_this_method": false}, "notes_on_the_results": {"notes": ["The basins leave out 2% of the cell, where the density is under 0.001 electrons per bohr³.", "The remaining notes are on the crystal's structure and ground state.", "The magnetic order is undecided, since the lowest states are too close to rank with confidence.", "The ground state's Fermi level lies less than 0.1 eV above a gap of about 0.6 eV, with 2 electrons between them for every 42 atoms, and about 0.2 eV below a gap of about 1.9 eV, with 4 holes between them for every 42 atoms.", "The crystal comes out as a metal with its U, which suits insulators: a U favours moments, and an order of charges or orbitals that would open a gap can be missed."]}, "run_times": {"this_property": ["Our DFT code, r²SCAN+U single point with Bader charges, with its SCF unconverged (42 atoms, 192 k-points, spin-polarised): 20 min on 16 vCPUs (AMD EPYC).", "Our DFT code, r²SCAN+U single point with Bader charges (42 atoms, 192 k-points, spin-polarised): 22 min on 32 vCPUs (Intel Xeon).", "Together these used 17 vCPU-hours."]}}